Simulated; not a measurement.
{"formula": "RbCuRu2O8", "space_group": "R-3", "property": "magnetic ground state among collinear orders", "method": {"name": "r²SCAN", "program": "dft", "known_error": "On oxides and halides that come out as metals without a U in our tests, it told rightly whether a magnet has a net moment or is an antiferromagnet in 25 of 44, and gave moments to 32 of 38 that have no magnetic order. Its competing phases and elements may have used any of our builds. Put on one zero, their energies agreed within 0.13 meV per atom in nine of ten, but about one magnetic run in fifty ended in another state."}, "notes": ["The moments are spins alone, and a site's is that within a sphere whose radius is about 0.4 of its atom's shortest bond. That holds only a third to three quarters of a 4d or 5d ion's spin.", "A label such as O1 counts that element's sites, in the structure's order.", "The polarisation is averaged over about 0.1 eV.", "r²SCAN binds monovalent Cu in oxides too weakly against divalent Cu and the metal, by about 0.1 eV for each Cu atom in our test against measurement. So it makes Cu₂O unstable against CuO and Cu, though the real one is stable.", "Without a U, r²SCAN can turn an insulating oxide or halide with moments into a metal.", "r²SCAN can give a metal moments that are too large, or that the real one lacks, and can choose the wrong order."], "caution": "Some of these results are doubtful; see the notes after them.", "structure": {"cell": {"a": 5.098, "c": 24.626}, "sites": [["Rb", "3a", 0, 0, 0], ["Cu", "3b", 0, 0, 0.5], ["Ru", "6c", 0, 0, 0.237], ["O", "6c", 0, 0, 0.3072], ["O", "18f", 0.0027, 0.3543, 0.119]], "relaxed_in": "r²SCAN", "starting_structure": "a calculated one from the Alexandria database"}, "values": {"magnetic_order": "ferrimagnetic", "kind_of_order_is_decided_in_this_method": false, "net_moment_μB_per_formula_unit": 2.0, "magnetisation_T": 0.13, "site_moments_μB": {"Cu": -0.42, "Ru": 0.51, "O1": 0.11, "O2": 0.09}, "spin_polarisation_at_fermi_level_percent": 100, "whole_band_gap_of_the_insulating_spin_eV": 1.6, "list_of_orders": [{"order": "the ground state's order (spins opposed in all of the Cu–Ru pairs at 3.41 Å, none of the Ru–Ru pairs at 4.54 Å and none at 5.58 Å)", "energy_meV_per_magnetic_atom": 0}, {"order": "spins opposed in all of the Cu–Ru pairs at 3.41 Å, none of the Ru–Ru pairs at 4.54 Å and all at 5.58 Å", "energy_meV_per_magnetic_atom": 0.3}, {"order": "spins opposed in 2/3 of the Ru–Ru pairs at 4.54 Å and 2/3 at 5.58 Å (0.1 μB on Cu)", "energy_meV_per_magnetic_atom": 38}]}, "ground_state": {"method": "r²SCAN", "program": "dft", "energy_above_hull_meV_per_atom": 60}, "notes_on_the_results": {"notes": ["By their coarse meshes of k-points, the list's energies can be several meV off.", "The magnetic order is undecided, since the lowest states are too close to rank with confidence. One of them has opposed spins and no net moment, and the values are for another. Spins are opposed in all of the Cu–Ru pairs at 3.41 Å and in none of the Ru–Ru pairs at 4.54 Å.", "This is the lowest state found from 11 collinear starts. The list's distances and energies, per Cu or Ru atom, are from rougher runs with fewer k-points, on the structure relaxed from parallel spins. Some spins of a parallel start turned over by themselves, so there is no relaxed parallel state to compare with. The list leaves out further states, from +38 up.", "It is a half-metal, with its gap in the minority spin.", "The ground state leaves out spin–orbit coupling, which is strong on Ru, and can change or remove the moments, and with them the order and any gap."]}}